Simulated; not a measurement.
{"formula": "Rb2Mg2SeS2", "space_group": "C2/m", "property": "band gap", "method": {"name": "HSE06, without phonons or spin–orbit coupling, but for the values that name the coupling", "program": "dft", "known_error": "In our tests on 150 semiconductors to which it gave 1 to 4 eV, HSE06 missed the measured gap by 0.3 eV on average, and was up to about 1 eV too narrow in ionic ones."}, "notes": ["Coordinates of k are in the reciprocal axes of the conventional cell."], "structure": {"cell": {"a": 14.156, "b": 4.115, "c": 8.416, "beta": 125.59}, "sites": [["Rb", "4i", 0.438, 0, 0.6415], ["Mg", "4i", 0.1969, 0, 0.0729], ["Se", "2a", 0, 0, 0], ["S", "4i", 0.1863, 0, 0.765]], "relaxed_in": "r²SCAN+rVV10", "starting_structure": "a calculated one from the Alexandria database"}, "values": {"band_gap_eV": 2.63, "gap_type": "indirect", "valence_top_at": "zone-boundary point k = (1, 0, −0.5)", "conduction_bottom_at": "Γ", "least_direct_gap_eV": 2.68, "least_direct_gap_at": "Γ", "band_gap_with_spin_orbit_eV": 2.62}, "ground_state": {"method": "r²SCAN+rVV10", "program": "dft", "energy_above_hull_meV_per_atom": 44, "band_gap_eV": 2.14, "magnetic_order": "none"}, "notes_on_the_results": {"notes": ["The gap with spin–orbit coupling is HSE06's, less the 0.01 eV that the coupling takes from the gap in r²SCAN on this structure."]}, "run_times": {"this_property": ["HSE06 single point with band energies (7 atoms, 54 k-points, bands at 2 k-points): 20 s on 16 vCPUs (Intel Xeon).", "r²SCAN single point, 2 runs (7 atoms): 9 s (48 k-points) and 17 s (225 k-points) on 4 vCPUs (Intel Xeon).", "r²SCAN single point with band energies, 2 runs (7 atoms, 48 k-points): 7 s (bands at 21 k-points) and 19 s (bands at 93 k-points) on 4 vCPUs (Intel Xeon).", "r²SCAN+SOC single point with band energies (7 atoms, 48 k-points, with a search for the band edges over many further k-points): 6 s on 16 vCPUs (Intel Xeon).", "Together these used 10 vCPU-minutes.", "Of these, the runs added for a study of the band edges with spin–orbit coupling (methods run: r²SCAN, r²SCAN+SOC) used 5.1 vCPU-minutes.", "A calculation may also rest on runs that weren't added for it."]}}